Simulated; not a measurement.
{"material": "amorphous SiO₂/largely crystalline HfO₂ with an oxide layer of 75% Y and 25% Gd", "family": "dipole layers between amorphous silica and largely crystalline hafnia", "design": {"dopant": "Y", "codopant": "Gd", "share": 25}, "added_cations_1e14_per_cm2": {"Gd": 1.81, "Y": 5.44}, "method": "Learned potentials made this structure. NEP89 quenched the two films, and PET-MAD relaxed them, and then, with every mass set to 25 u, melted the middle of the stack at 5000 K, held it at 3200 K for 4.5 ps, cooled it to 1400 K in 9 ps and then to 100 K, and relaxed it. r²SCAN in VASP at 420 eV (PAW, Γ point, dipole correction) then relaxed it for up to 12 steps, towards 0.12 eV/Å. Atoms tagged 0 stayed where the potentials put them, and those tagged 2 moved as one body. A threshold shift is the vacuum step of a blank, which is the same stack with a layer of HfO₂, less this stack's. The learned potential is poor for open 4f shells, so it melted Y in place of Gd, and only the DFT relaxation tells the two apart. There Gd is trivalent, with its 4f electrons held in the core, so their levels are left out of the gap. Our DFT code has no PAW file of Eu, Gd or Yb with 4f in the core, so VASP calculated these cells. The undoped ones are our DFT code's.", "check_against_measurements": "This method missed its check: for six elements, differences between mean shifts were 0.32 V off, where 0.25 was allowed and predicting no change gives 0.44. That supports a large change's direction, and not its size. The other quantities are unchecked. Measured with Gd alone, in other stacks: about −0.35 V from a cap of unknown dose, though +0.11 V without the gate's silicon overlayer (Caraveo-Frescas et al., Applied Physics Letters, 2012). Measured with Y alone, in other stacks: −0.14 V for 0.1 nm of its oxide, and −0.22 V for 0.7 nm (Zheng et al., IEEE Transactions on Electron Devices, 2022).", "limits": "There is no silicon channel, gate metal or fixed charge, and the layer was put at the interface by hand. The potentials have no explicit long-range electrostatics. PET-MAD's energies favour large dipoles more than r²SCAN's do, so it probably exaggerates differences between layers. The slab's free faces can set its gap. The melt's height is fixed by an assumed volume for each oxide, which the added thickness mostly repeats.", "note": "This is one small glass. Its step scatters from glass to glass by 0.6 to 1.2 V, depending on the layer, so only the mean of many is a prediction. A state's shares are of its weight inside VASP's PAW spheres, and another division would give other shares.", "zero_of_the_shifts": "The blank only adds HfO₂ to HfO₂, which should shift nothing, yet its vacuum step lies 0.26 ± 0.05 V from that of the stack with no layer, for an unknown cause. So the zero of these shifts is unsure by about that much, and those from the blank were mostly more negative than the measured ones.", "threshold_shift_of_all_cells_V": {"mean": -0.417, "standard_error": 0.066, "cells": 128, "mean_from_the_stack_with_no_layer": -0.152}, "r2SCAN": {"vacuum_step_hafnia_less_silica_eV": -1.621, "slab_gap_eV": 4.355, "highest_filled_state_shares": {"O": 0.91, "Si": 0.0, "Hf": 0.06, "Y": 0.02, "Gd": 0.01}, "lowest_empty_state_shares": {"O": 0.14, "Si": 0.0, "Hf": 0.86, "Y": 0.0, "Gd": 0.0}, "threshold_shift_V": -0.237, "largest_force_left_eV_per_angstrom": 0.356, "dopants": {"Gd": {"effective_coordination_number": 6.01, "oxygen_bond_angstrom": 2.314, "share_of_its_oxygens_on_Si": 0.64, "share_of_its_oxygens_on_Hf": 0.45}, "Y": {"effective_coordination_number": 5.38, "oxygen_bond_angstrom": 2.242, "share_of_its_oxygens_on_Si": 0.29, "share_of_its_oxygens_on_Hf": 0.74}}, "Si_O_Si_bridges": 42, "oxygens_on_one_Si": 12, "O_O_bonds": 0}, "structure_from_the_learned_potentials": {"cell_angstrom": [10.5, 10.5, 29.0], "elements": "O O Si O Si O O O O O Si Si O O O O O O O Si O O Si O O O O O Si O O O O Si O Si O Si O O Si O O O Si O O O Si O Si Si Si Si Si O O O O O O O O O Si Si Si Si O Si O Si Hf O O O Hf Hf O O O O O O Hf Hf O O O O O O O O O O O O O O O Hf Hf O O Hf Hf O O Hf Hf O O O Hf O O Hf Hf Hf O Hf O O O O O Hf O O Hf Hf O Hf O O O O Hf Hf O O Hf Hf Y O O O Gd O Y O O Gd O O Y O Y Y O O O Y", "tags": "00010011011110000011101100110101000001010110010010111111110011111000000011221221212122212111122122222211211112222122112211212112221121111212111211111111111111111111", "positions_angstrom": [[3.497, 2.172, 6.145], [4.709, 10.22, 8.472], [0.591, 2.062, 8.507], [7.471, 2.605, 8.789], [2.102, 1.363, 6.155], [1.678, 7.81, 5.047], [1.01, 1.869, 10.048], [3.96, 3.8, 13.556], [9.574, 1.588, 8.163], [8.486, 1.063, 10.552], [7.06, 3.977, 9.484], [9.548, 4.897, 11.184], [5.792, 3.702, 10.434], [1.025, 2.388, 5.489], [9.637, 4.157, 6.238], [4.038, 8.484, 5.699], [7.383, 0.137, 8.114], [5.687, 0.768, 6.305], [5.05, 8.477, 10.445], [0.946, 6.505, 15.12], [10.26, 6.024, 10.188], [10.448, 8.305, 8.78], [5.032, 2.32, 10.03], [6.821, 7.448, 12.241], [1.365, 6.654, 7.427], [8.922, 6.267, 7.858], [8.291, 7.837, 10.061], [2.534, 8.337, 9.596], [2.509, 8.99, 5.805], [0.056, 0.784, 12.274], [2.26, 10.498, 5.28], [3.714, 2.464, 10.965], [4.19, 7.248, 8.076], [8.236, 1.189, 8.982], [9.948, 6.637, 5.512], [6.011, 10.142, 7.446], [7.526, 5.428, 5.818], [4.112, 8.635, 9.132], [5.747, 3.474, 6.22], [5.048, 9.285, 13.037], [4.978, 2.168, 6.759], [9.223, 5.503, 12.608], [8.185, 4.658, 10.358], [4.911, 2.234, 8.402], [9.001, 5.64, 6.366], [7.334, 9.804, 11.77], [5.216, 6.1, 6.18], [1.629, 1.094, 7.703], [0.622, 2.124, 11.614], [0.963, 3.523, 7.867], [4.132, 10.358, 13.845], [9.447, 7.054, 9.196], [7.201, 0.912, 11.592], [3.466, 2.598, 12.567], [5.237, 8.025, 11.998], [2.59, 9.956, 13.811], [4.299, 6.83, 12.373], [1.863, 2.51, 12.643], [6.573, 4.87, 8.272], [2.074, 9.091, 7.358], [9.253, 8.215, 12.597], [5.885, 1.075, 10.62], [10.287, 3.508, 11.462], [7.134, 1.811, 12.891], [8.044, 8.396, 11.568], [6.244, 4.941, 6.665], [4.938, 7.596, 6.707], [1.471, 7.997, 8.353], [6.199, 8.6, 6.98], [1.042, 6.544, 5.828], [1.518, 5.007, 5.545], [0.704, 3.779, 6.264], [9.726, 8.887, 19.753], [7.494, 2.484, 19.226], [6.264, 6.346, 22.138], [9.764, 3.823, 21.948], [6.106, 3.764, 19.816], [8.014, 5.23, 22.43], [8.01, 9.109, 23.884], [8.07, 10.284, 20.14], [6.264, 3.821, 21.946], [6.209, 5.112, 18.28], [2.764, 6.345, 22.14], [10.384, 9.747, 17.989], [4.513, 5.231, 22.43], [1.012, 10.483, 22.416], [8.017, 6.67, 23.95], [2.328, 1.822, 17.221], [9.763, 1.102, 22.13], [2.793, 10.033, 18.068], [9.328, 7.554, 18.075], [9.82, 1.89, 18.03], [4.444, 4.936, 20.33], [4.511, 9.11, 23.888], [4.514, 6.67, 23.953], [4.263, 7.554, 16.096], [6.261, 9.074, 21.934], [4.512, 3.856, 23.899], [9.764, 6.348, 22.128], [4.511, 1.415, 23.945], [9.764, 9.076, 21.932], [6.264, 7.82, 23.52], [4.494, 6.177, 17.658], [4.517, 9.831, 20.264], [2.764, 9.071, 21.934], [9.467, 8.592, 16.314], [7.895, 6.239, 18.773], [1.276, 2.401, 19.757], [7.54, 2.388, 16.11], [1.012, 5.231, 22.429], [9.764, 7.818, 23.515], [1.014, 3.857, 23.901], [1.013, 1.414, 23.947], [4.438, 2.496, 19.237], [2.764, 7.82, 23.521], [2.763, 1.097, 22.128], [0.892, 7.78, 19.976], [4.284, 1.149, 17.726], [9.764, 2.564, 23.528], [6.263, 2.563, 23.526], [4.758, 2.286, 16.256], [1.006, 0.898, 18.441], [8.012, 3.856, 23.902], [1.111, 4.947, 20.297], [2.762, 3.821, 21.945], [3.226, 7.301, 18.801], [6.018, 0.065, 18.08], [4.512, 10.481, 22.414], [1.009, 6.669, 23.95], [6.263, 1.098, 22.132], [7.938, 1.313, 17.58], [2.741, 3.778, 19.838], [8.013, 1.414, 23.948], [2.675, 8.894, 19.821], [1.03, 10.287, 20.244], [7.942, 7.738, 20.135], [2.751, 4.76, 18.029], [1.012, 9.109, 23.887], [8.073, 6.468, 13.867], [8.013, 10.484, 22.415], [7.844, 4.939, 20.337], [4.465, 5.001, 16.054], [6.412, 9.183, 19.758], [2.763, 2.563, 23.524], [6.239, 3.024, 14.53], [0.311, 9.541, 15.216], [9.52, 5.064, 18.339], [6.76, 5.138, 14.266], [3.79, 6.006, 14.21], [7.694, 7.861, 15.349], [0.571, 9.42, 13.089], [8.099, 10.008, 16.65], [1.188, 7.283, 16.573], [2.46, 9.012, 15.905], [4.312, 1.373, 13.314], [4.496, 10.223, 15.454], [9.664, 3.428, 19.709], [1.675, 5.075, 15.092], [2.915, 3.526, 16.018], [0.935, 6.221, 18.499], [9.838, 6.66, 15.041], [1.851, 7.418, 14.114], [6.155, 7.724, 18.231], [6.116, 8.948, 16.318]]}, "structure_after_r2SCAN": {"cell_angstrom": [10.5, 10.5, 29.0], "elements": "O O Si O Si O O O O O Si Si O O O O O O O Si O O Si O O O O O Si O O O O Si O Si O Si O O Si O O O Si O O O Si O Si Si Si Si Si O O O O O O O O O Si Si Si Si O Si O Si Hf O O O Hf Hf O O O O O O Hf Hf O O O O O O O O O O O O O O O Hf Hf O O Hf Hf O O Hf Hf O O O Hf O O Hf Hf Hf O Hf O O O O O Hf O O Hf Hf O Hf O O O O Hf Hf O O Hf Hf Y O O O Gd O Y O O Gd O O Y O Y Y O O O Y", "tags": "00010011011110000011101100110101000001010110010010111111110011111000000011221221212122212111122122222211211112222122112211212112221121111212111211111111111111111111", "positions_angstrom": [[3.497, 2.172, 6.145], [4.709, 10.22, 8.472], [0.591, 2.062, 8.507], [7.5, 2.631, 8.905], [2.102, 1.363, 6.155], [1.678, 7.81, 5.047], [0.971, 1.736, 10.03], [3.806, 3.526, 13.359], [9.574, 1.588, 8.163], [8.401, 0.915, 10.547], [6.968, 3.994, 9.535], [9.473, 4.83, 11.15], [5.668, 3.669, 10.437], [1.025, 2.388, 5.489], [9.637, 4.157, 6.238], [4.038, 8.484, 5.699], [7.383, 0.137, 8.114], [5.687, 0.768, 6.305], [4.967, 8.488, 10.451], [0.5, 6.109, 14.823], [10.178, 5.999, 10.193], [10.448, 8.305, 8.78], [4.964, 2.263, 10.011], [6.627, 7.244, 12.059], [1.365, 6.654, 7.427], [8.922, 6.267, 7.858], [8.19, 7.831, 9.946], [2.516, 8.34, 9.591], [2.509, 8.99, 5.805], [-0.137, 0.642, 12.207], [2.26, 10.498, 5.28], [3.575, 2.291, 10.836], [4.19, 7.248, 8.076], [8.236, 1.189, 8.982], [9.948, 6.637, 5.512], [6.011, 10.142, 7.446], [7.526, 5.428, 5.818], [4.084, 8.648, 9.109], [5.747, 3.474, 6.22], [4.895, 8.986, 13.124], [4.978, 2.168, 6.759], [9.289, 5.312, 12.641], [8.013, 4.752, 10.457], [4.911, 2.234, 8.402], [9.001, 5.64, 6.366], [7.159, 9.669, 11.766], [5.216, 6.1, 6.18], [1.629, 1.094, 7.703], [0.429, 1.977, 11.543], [0.963, 3.523, 7.867], [3.832, 10.057, 13.751], [9.417, 7.06, 9.181], [7.096, 0.781, 11.565], [3.273, 2.334, 12.419], [5.058, 7.841, 11.932], [2.326, 9.567, 13.604], [4.07, 6.658, 12.184], [1.674, 2.348, 12.566], [6.573, 4.87, 8.272], [2.074, 9.091, 7.358], [9.028, 7.966, 12.479], [5.814, 1.018, 10.582], [10.111, 3.36, 11.256], [6.971, 1.648, 12.88], [7.836, 8.262, 11.469], [6.244, 4.941, 6.665], [4.938, 7.596, 6.707], [1.471, 7.997, 8.353], [6.199, 8.6, 6.98], [1.042, 6.544, 5.828], [1.518, 5.007, 5.545], [0.704, 3.779, 6.264], [9.247, 8.348, 19.44], [7.015, 1.955, 19.092], [5.748, 5.764, 21.807], [9.248, 3.241, 21.617], [5.604, 3.263, 19.497], [7.498, 4.649, 22.099], [7.493, 8.528, 23.552], [7.566, 9.739, 19.796], [5.748, 3.24, 21.615], [5.722, 4.61, 17.972], [2.247, 5.764, 21.808], [10.024, 9.189, 17.702], [3.997, 4.65, 22.099], [0.496, 9.901, 22.084], [7.501, 6.089, 23.619], [1.833, 1.298, 16.817], [9.247, 0.521, 21.799], [2.349, 9.599, 17.843], [8.872, 7.036, 17.776], [9.317, 1.301, 17.834], [3.946, 4.424, 20.022], [3.995, 8.529, 23.556], [3.997, 6.088, 23.622], [3.847, 7.164, 15.808], [5.744, 8.492, 21.603], [3.996, 3.275, 23.568], [9.248, 5.767, 21.797], [3.995, 0.833, 23.613], [9.248, 8.495, 21.601], [5.748, 7.239, 23.189], [4.047, 5.743, 17.367], [4.017, 9.243, 19.985], [2.247, 8.49, 21.602], [9.068, 8.173, 16.084], [7.417, 5.715, 18.456], [0.856, 1.872, 19.421], [6.993, 1.849, 16.066], [0.496, 4.649, 22.098], [9.248, 7.237, 23.184], [0.498, 3.275, 23.57], [0.497, 0.833, 23.615], [3.955, 2.025, 18.9], [2.247, 7.238, 23.19], [2.246, 0.516, 21.797], [0.396, 7.249, 19.67], [3.814, 0.718, 17.338], [9.247, 1.983, 23.197], [5.747, 1.982, 23.195], [4.258, 1.982, 15.978], [0.561, 0.4, 18.132], [7.496, 3.275, 23.571], [0.604, 4.399, 19.969], [2.245, 3.24, 21.614], [2.742, 6.831, 18.474], [5.483, -0.424, 17.846], [3.995, 9.9, 22.083], [0.492, 6.088, 23.619], [5.747, 0.516, 21.801], [7.407, 0.746, 17.504], [2.27, 3.28, 19.512], [7.497, 0.833, 23.617], [2.166, 8.387, 19.521], [0.519, 9.757, 19.94], [7.451, 7.209, 19.804], [2.256, 4.267, 17.716], [0.496, 8.528, 23.555], [7.801, 6.166, 13.636], [7.497, 9.903, 22.084], [7.339, 4.435, 20.014], [3.997, 4.618, 15.769], [5.903, 8.643, 19.442], [2.247, 1.982, 23.193], [5.909, 2.775, 14.472], [-0.09, 9.177, 15.015], [9.012, 4.536, 18.014], [6.572, 4.814, 14.124], [3.345, 5.707, 13.931], [7.321, 7.587, 14.984], [0.282, 9.191, 12.911], [7.648, 9.46, 16.617], [0.836, 6.813, 16.301], [2.029, 8.603, 15.725], [4.018, 1.037, 13.142], [4.067, 9.946, 15.386], [9.196, 2.912, 19.407], [1.224, 4.682, 14.723], [2.412, 3.123, 15.711], [0.433, 5.703, 18.178], [9.392, 6.281, 14.97], [1.354, 7.073, 13.82], [5.674, 7.214, 17.901], [5.699, 8.51, 16.013]]}, "run_times": ["melt and quench of 2 cells with the learned potential PET-MAD, 64 runs (164 atoms): 2,762 to 4,802 s each on 4 vCPUs (AMD EPYC, Intel Xeon).", "r²SCAN relaxation in VASP, 128 runs (164 atoms): 996 to 7,577 s each on 16 vCPUs (AMD EPYC, Intel Xeon).", "HSE06 single point in VASP, 4 runs (164 atoms): 1,537 to 2,194 s each on 16 vCPUs (AMD EPYC, Intel Xeon)."]}